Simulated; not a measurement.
{"formula": "TiTe2", "space_group": "P-3m1", "property": "dilute substitutional solute", "of": {"solute": "Sn"}, "method": {"name": "r²SCAN+rVV10 supercell, relaxed in a fixed cell and corrected for its strain", "program": "dft", "known_error": "In pure non-magnetic metals, plain r²SCAN missed 22 measured heats of solution by 0.13 eV on average and up to 0.5, 32 changes of volume by 0.6 Å³ and up to 3.8, with transition metals' the worst, and 18 bindings with a vacancy by 0.07 eV and up to 0.2, and all three heats at saturation were 0.3 to 0.7 eV too high; no compound was checked."}, "notes": ["One atom of Sn took the place of one of Ti or Te in a supercell of 54 atoms that repeats every 11.3 Å, and the atoms were relaxed in the fixed cell. Each of two unlike sites was calculated.", "The values leave out spin–orbit coupling."], "caution": "The crystal's structure or ground state is in some doubt; see the notes after the results.", "structure": {"cell": {"a": 3.78, "c": 6.622}, "sites": [["Ti", "1a", 0, 0, 0], ["Te", "2d", "1/3", "2/3", 0.2565]], "relaxed_in": "r²SCAN+rVV10", "starting_structure": "a measured one from the Crystallography Open Database"}, "values": {"replaces": "Ti", "heat_of_solution_from_its_element_eV": 0.2, "chemical_potential_of_the_replaced_atom_for_that_heat_from_its_element_eV": -2.49, "heat_of_solution_at_saturation_eV": 0.78, "change_of_volume_Å3_per_solute_atom": 14.8}, "ground_state": {"method": "r²SCAN+rVV10", "program": "dft", "energy_above_hull_meV_per_atom": 0, "magnetic_order": "none"}, "notes_on_the_results": {"notes": ["Its heat of solution on Ti is 0.20 eV, counted from grey Sn (space group Fd-3m). That is for the growth of the host that favours the solute most, with a chemical potential, counted from the element at 0 K, of −2.49 eV for Ti, in equilibrium with elemental Te. The heat would be 1.30 eV on Te, in the growth that favours each. So those differences needn't be site preferences. The Sn prefers the site of Ti to that of Te by 1.70 eV where the host is grown poorest in Ti, and the site of Te to that of Ti by 0.09 eV where it is poorest in Te. At saturation the heat on Ti is 0.78 eV, with chemical potentials, counted from the elements at 0 K, of −0.59 eV for Sn and −2.49 eV for Ti, in equilibrium with elemental Te and solid Sn₃Te₄ from Alexandria. That heat depends on how stable solid Sn₃Te₄ really is, for which only a predicted structure was used. The higher the heat at saturation, the less dissolves. r²SCAN+rVV10 puts grey tin about 0.1 eV too low beside the metal, which raises a heat that is counted from it.", "With the Sn on Ti, relaxing moves the nearest atoms: 6 Te by 0.14 Å outwards. The Sn stays on the site, and as nearest neighbours has 6 Te at 2.91 Å. By the cell's stress and the host's bulk modulus, each atom of Sn would swell the crystal by 14.8 Å³, or 54% of a mean atom's volume. For the fixed cell's strain, 0.02 eV has been taken off its energy there. This state has no moments, and no run started with one on the solute.", "On Te the Sn would change the volume by −4.8 Å³, and has 3 Ti at 2.95 Å.", "No site between the atoms was calculated. Each cell was relaxed again after the Sn had been pushed 0.3 Å off its place, so that no symmetry could hold it. That gained no more than 0.02 eV. A lower form may still have been missed. Zero-point motion and the entropy of vibrations are left out.", "The remaining notes are on the crystal's structure and ground state.", "Only estimates put some other structures of this formula higher, so one may still be lower. They rest on stored DFT results in the DFT code's r²SCAN, shifted by a fit to the scale of the DFT code's r²SCAN+rVV10. Only the shift depends on structures that a learned potential relaxed."]}, "run_times": {"this_property": ["Choice of a supercell: 4 s on 16 vCPUs (Intel Xeon).", "r²SCAN+rVV10 single point, 3 runs (3 atoms, 2,250 k-points): 8 to 17 s each on 4 vCPUs (AMD EPYC), summing to 40 s.", "r²SCAN+rVV10 single point, 4 runs (54 atoms): from 52 s (18 k-points, spin-polarised) to 2.0 min (5×5×5 k-mesh) on 16 vCPUs (AMD EPYC), summing to 5.8 min.", "r²SCAN+rVV10 relaxation in a fixed cell, 6 runs (54 atoms, 18 k-points): from 34 s (4 steps) to 1.9 min (5 steps) on 16 vCPUs (AMD EPYC), summing to 7.0 min.", "Together these used 3.5 vCPU-hours.", "Its runs, timed or not, include those on the perfect crystal, but not any shared ones behind its elements' energies and its competing phases."]}}